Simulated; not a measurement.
{"formula": "AgCo(SeO3)2", "space_group": "Pna2_1", "property": "band gap", "method": {"name": "HSE06, without phonons or spin–orbit coupling, but for the values that name the coupling", "program": "dft", "known_error": "In our tests on eight compounds of Cr, Fe, Co or Ni without moments, HSE06's gap was always wider than the measured one, by 0.5 to 2.3 eV, about as much as it lay above plain r²SCAN's."}, "notes": ["If this gap lies between the filled and the empty d levels of Co, HSE06 may overstate it, since in pyrite it sets such levels over 1 eV farther apart than GW does (Zhang and Jiang, 2021, Front. Chem. 9, 747972)."], "values": {"band_gap_eV": 2.87, "gap_type": "direct", "valence_top_at": "Γ", "conduction_bottom_at": "Γ", "least_direct_gap_eV": 2.87, "band_gap_with_spin_orbit_eV": 2.86}, "structure": {"cell": {"a": 13.573, "b": 5.105, "c": 7.454}, "sites": [["Ag", "4a", 0.1201, 0.1116, 0], ["Co", "4a", 0.1262, 0.7902, 0.4891], ["Se", "4a", 0.0335, 0.3062, 0.6794], ["Se", "4a", 0.2158, 0.2707, 0.3016], ["O", "4a", 0.0141, 0.5889, 0.5608], ["O", "4a", 0.0409, 0.091, 0.5005], ["O", "4a", 0.0865, 0.7553, 0.2393], ["O", "4a", 0.1652, 0.8341, 0.7367], ["O", "4a", 0.2103, 0.4889, 0.4798], ["O", "4a", 0.2376, 0.9888, 0.4166]], "relaxed_in": "r²SCAN+U (U = 2.3 eV on Co)", "starting_structure": "a guess, made by putting other elements into another crystal's structure, and relaxing or resizing it with learned potentials"}, "ground_state": {"method": "r²SCAN+U", "program": "dft", "energy_above_hull_meV_per_atom": 12, "band_gap_eV": 1.72, "magnetic_order": "none"}, "notes_on_the_results": {"notes": ["The gap with spin–orbit coupling is HSE06's, less the 0.01 eV that the coupling takes from the gap in r²SCAN on this structure."]}, "run_times": {"this_property": ["HSE06 single point with band energies (40 atoms, 30 k-points, bands at 8 k-points): 71 s on 32 vCPUs (Intel Xeon).", "r²SCAN single point (40 atoms, 24 k-points): 61 s on 4 vCPUs (Intel Xeon).", "r²SCAN single point (40 atoms, 80 k-points): 40 s on 16 vCPUs (Intel Xeon).", "r²SCAN single point with band energies (40 atoms, 24 k-points, bands at 42 k-points): 43 s on 16 vCPUs (Intel Xeon).", "r²SCAN single point with band energies (40 atoms, 24 k-points, bands at 4 k-points): 59 s on 4 vCPUs (Intel Xeon).", "r²SCAN+SOC single point with band energies (40 atoms, 24 k-points, with a search for the band edges over many further k-points): 8.4 min on 16 vCPUs (Intel Xeon).", "Together these used 3.4 vCPU-hours.", "Of these, the runs added for a hybrid functional (methods run: HSE06) used 38 vCPU-minutes.", "Of these, the runs added for a study of the band edges with spin–orbit coupling (methods run: r²SCAN, r²SCAN+SOC) used 2.7 vCPU-hours.", "A calculation may also rest on runs that weren't added for it."]}}